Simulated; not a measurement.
{"step": "CH3CNC* + O* → CH2CNC* + OH*", "face": "Ru(10-15)", "about": "Part of a network of reactions for the thermal atomic layer deposition of Ru on itself. The slab was cut from the crystal at rev-vdW-DF2's lattice (a = 2.711, c = 4.276 Å), and is 7.2 Å thick, with its lowest 50% of atoms held. It has narrow (0001) terraces, between steps of both close-packed sorts. In rev-vdW-DF2's tests of this slab with Cl, CO and an adatom, a finer k-mesh than the energies' moved an energy of adsorption by up to 0.01 eV (0.6%), a wider cell (where the site was the same) by 0.01 eV (0.6%), and more held layers by 0.13 eV (7.0%), where the percentages are of those energies' mean size.", "method": "Plane-wave PAW DFT in our DFT code. rev-vdW-DF2 made the structures and vibrations, from starts that learned potentials proposed, and r²SCAN+rVV10, optB88-vdW and RPBE are single points on those structures. optB88-vdW is close kin to rev-vdW-DF2, so their agreement shows little, and RPBE has no dispersion, so it binds large fragments too weakly. A star marks what is adsorbed. Each fragment is alone in its cell on a clean face, where a film that grows is crowded and rough. Energies are electronic, with no zero-point energy unless they say so. The slab is Ru80, with its lowest 40 atoms held, in a cell of 1.35 nm² by 25 Å, with a dipole correction. Its k-mesh is 2×2 shifted for structures and 3×3 for energies, which are extrapolated from a Gaussian smearing of 0.2 eV. Each energy had a search for lower electronic states. rev-vdW-DF2's also tested for a magnet, and the other methods have spin only where it found one. Wavenumbers are with the slab held still, so by the reduced mass the stretch of a bond to one of its atoms is too low, by up to about half where that atom is much the lighter. Reactants and products are each at their lowest found, and apart, from runs that aren't among those timed here. Atoms count as bonded within 1.22 times the sum of their covalent radii plus 0.1 Å, and hollows of different stacking aren't told apart.", "search": "The learned potential PET-MAD began 18 scans and 40 guesses with the bonds half made, and refined the lowest, which it also tried at 24 other places. Another learned potential climbed from 32 copies of the lowest tops. DFT tried 4 of the lowest paths, and a lower one may exist. Moves between sites and conformers are taken to be faster than the step. One calculator jumped between all these structures, which is the likely cause of any warning on its trajectory's energy.", "known_errors": ["Against 15 barriers of small molecules on Ru, Rh, Ir and NiAl, derived from measurements (three are those of functionals that match molecular beams, one of them RPBE), the mean absolute error was 0.41 eV (46% of the mean size) in rev-vdW-DF2, 0.50 (55%) in r²SCAN+rVV10, 0.35 (39%) in optB88-vdW and 0.16 (18%) in RPBE. On average rev-vdW-DF2 put the 7 from the gas 0.56 eV (77%) too low, the 5 splittings on the surface 0.29 eV (31%) too low and the 3 recombinations 0.28 eV (22%) too high. In rev-vdW-DF2, 29 differences between them of over 0.2 eV (0.87 on average) were 58% off, and 86% had the right sign. So rev-vdW-DF2 missed our pass mark (0.2 eV and 25%, with differences under 50% off and 85% right in sign). RPBE met it. Trends between faces are barely tested. No measured case had a halogen, a precursor or a large ligand, or was on Mo or a silicide.", "A random 162 steps were searched again on PET-MAD alone, about three times as hard and from another seed. In rev-vdW-DF2 its top was over 0.1 eV lower (about 14% of a typical barrier) in 24, and that much higher in 11. Only 10 of the lower ones were converged saddles that lead to the products, and those were at most 0.5 eV lower.", "As a test of the program alone, VASP made r²SCAN+rVV10 single points on the same structures for 1099 steps of smaller fragments without spin. Its barriers differed from our DFT code's by a mean 0.004 eV (0.6% of their mean size), and by at most 0.03."], "outcome": "The top is a saddle that was converged on DFT's forces, with a negative curvature along its mode. DFT relaxations from its two sides gave the structures before and after it. Those could stop at 0.05 eV/Å, so either may be a shelf and no true minimum.", "top_above_the_reactants_eV": {"rev-vdW-DF2": 1.63, "r²SCAN+rVV10": 1.72, "optB88-vdW": 1.66, "RPBE": 1.72, "range": "0.09 eV, 5% of their mean size (0.09 eV without RPBE)"}, "reaction_energy_eV": {"rev-vdW-DF2": 0.31, "r²SCAN+rVV10": 0.26, "optB88-vdW": 0.35, "RPBE": 0.43, "range": "0.17 eV, 50% of their mean size (0.09 eV without RPBE)", "signs": "agree"}, "rates": {"about": "By transition-state theory, at kT/h over the highest in free energy of the top and the two sides, with no tunnelling, diffusion or count of equivalent paths. Where two fragments meet, a constant is per site, and is to be multiplied by both coverages. The adsorbate's atoms vibrate harmonically on a rigid slab, with imaginary modes and those under 50 cm⁻¹ raised to that, which understates the entropy of what is loosely bound.", "°C": [200, 300, 400], "forward": {"rev-vdW-DF2_zero_point_change_to_the_top_eV": -0.16, "rev-vdW-DF2_prefactor_over_the_top_at_300_°C_per_s": "3.1e+12", "log10_rate_constant_per_s": {"rev-vdW-DF2": [-3.3, -0.5, 1.5], "r²SCAN+rVV10": [-4.3, -1.3, 0.8], "optB88-vdW": [-3.6, -0.8, 1.3], "RPBE": [-4.3, -1.3, 0.8], "range": [1.0, 0.8, 0.7], "range_without_RPBE": [1.0, 0.8, 0.7]}}, "backward": {"rev-vdW-DF2_zero_point_change_to_the_top_eV": -0.15, "rev-vdW-DF2_prefactor_over_the_top_at_300_°C_per_s": "7.0e+12", "log10_rate_constant_per_s": {"rev-vdW-DF2": [0.3, 2.5, 4.1], "r²SCAN+rVV10": [-1.2, 1.3, 3.1], "optB88-vdW": [0.4, 2.6, 4.1], "RPBE": [0.6, 2.7, 4.3], "range": [1.8, 1.4, 1.2], "range_without_RPBE": [1.6, 1.3, 1.0]}}}, "in_rev-vdW-DF2": {"apart": {"CH3CNC*": "C to 3 Ru; C to 2 Ru", "O*": "O to 2 Ru", "CH2CNC*": "C to 3 Ru; C to 2 Ru; C to 1 Ru", "OH*": "O to 2 Ru"}, "along_the_path": {"before": {"eV_against_the_top_on_the_structures_mesh": -1.27, "parting_C4–H5_Å": 1.1, "forming_H5–O8_Å": 2.72, "bonded": "C to 3 Ru; C to 2 Ru; O to 2 Ru"}, "top": {"eV_against_the_top_on_the_structures_mesh": 0.0, "parting_C4–H5_Å": 1.5, "forming_H5–O8_Å": 1.19, "bonded": "C to 3 Ru; C to 2 Ru; O to 2 Ru"}, "after": {"eV_against_the_top_on_the_structures_mesh": -1.15, "parting_C4–H5_Å": 3.8, "forming_H5–O8_Å": 0.98, "bonded": "C to 3 Ru; C to 2 Ru; C to 1 Ru; O to 2 Ru"}}, "at_the_top": {"bonds_to_the_slab_Å": {"C1–Ru(s)": [2.01, 2.08, 2.09], "C3–Ru(s)": [2.12, 2.24], "O8–Ru(s)": [1.98, 2.03]}, "own_bonds_Å": {"C1–N2": 1.31, "N2–C3": 1.37, "C3–C4": 1.41, "C4–H6": 1.09, "C4–H7": 1.09, "H5–O8": 1.19}, "bader_charge_e": -1.41, "bader_charges_e": {"C1": 0.13, "N2": -1.14, "C3": 0.18, "C4": -0.15, "H5": 0.44, "H6": 0.04, "H7": 0.04, "O8": -0.95}, "work_function_eV": {"clean": 4.87, "with_it": 4.91}, "d_band_centre_of_the_bonded_atoms_when_clean_eV": -1.43, "largest_move_of_a_slab_atom_Å": 0.13, "wavenumbers_cm-1": "1458i 123 141 161 203 280 308 365 387 437 453 544 566 619 870 901 1043 1084 1262 1304 1348 1426 3007 3101", "structure_Å": "C1 0.00 0.00 0.02; N2 0.66 -0.19 1.14; C3 1.88 0.35 1.42; C4 2.24 0.76 2.73; H5 2.10 2.20 2.29; H6 1.58 0.51 3.56; H7 3.31 0.83 2.96; O8 2.20 3.00 1.42; Ru(s) 0.27 1.44 -1.46; Ru(s) 0.56 -1.33 -1.50; Ru(s) -1.89 -0.19 -0.64; Ru(s) 2.59 1.68 -0.07; Ru(s) 2.86 -1.01 -0.06; Ru(s) 2.26 4.32 -0.06"}}, "run_times": ["a search for a fragment's poses with the learned potential PET-MAD (87 atoms): 383 s on 16 vCPUs (Intel Xeon).", "a search for a step's saddles with the learned potential PET-MAD (88 atoms): 1,064 s on 16 vCPUs (AMD EPYC).", "rev-vdW-DF2 search for a saddle and its ends in our DFT code, with the learned potential PET-MAD choosing the steps, 2 runs (88 atoms): 1,040 to 1,512 s each on 16 vCPUs (Intel Xeon).", "rev-vdW-DF2 relaxation of a slab in our DFT code (80 atoms): 45 s on 16 vCPUs (AMD EPYC).", "rev-vdW-DF2 single point on a slab in our DFT code, with a search for lower electronic states, 3 runs (80 to 88 atoms): 31 to 843 s each on 16 vCPUs (AMD EPYC, Intel Xeon).", "r²SCAN+rVV10 single point on a slab in our DFT code, with a search for lower electronic states, 2 runs (80 to 88 atoms): 170 to 202 s each on 16 vCPUs (AMD EPYC).", "optB88-vdW single point on a slab in our DFT code, with a search for lower electronic states, 2 runs (80 to 88 atoms): 45 to 148 s each on 16 vCPUs (AMD EPYC, Intel Xeon).", "RPBE single point on a slab in our DFT code, with a search for lower electronic states, 2 runs (80 to 88 atoms): 39 to 67 s each on 16 vCPUs (AMD EPYC, Intel Xeon).", "searches for saddles and their ends with a learned potential, and not DFT (88 atoms): 16 s on one shared H100.", "rev-vdW-DF2 force constants of an adsorbate by finite differences in our DFT code, 2 runs (88 atoms): 525 to 597 s each on 16 vCPUs (AMD EPYC)."]}